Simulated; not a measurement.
{"formula": "BiBr2Cl", "space_group": "C2/m", "property": "spin–orbit splittings at the band edges", "method": {"name": "r²SCAN with spin–orbit coupling", "program": "dft", "known_error": "In our tests on 11 semiconductors with no atom heavier than tellurium, r²SCAN's split-off energies were typically 5% under the measured ones (in Carrier and Wei, arXiv:cond-mat/0403409), while its gaps are usually too narrow, and its spin splittings have had only one test against measurement (Sakano et al., arXiv:1205.3005)."}, "notes": ["The bands, and so the gap, were made self-consistent with spin–orbit coupling, with no atom moved.", "The crystal has an inversion, which with time reversal keeps every level twofold, so no band's spins are split.", "Coordinates of k are in the reciprocal axes of the conventional cell.", "The remaining notes are on the crystal's structure and ground state.", "Without spin–orbit coupling, the gap in r²SCAN+rVV10 of a compound of Pb, Bi or Po can be far wider than the real one, as it is in PbTe and Bi₂Te₃.", "With spin–orbit coupling a gap in r²SCAN+rVV10 is usually too narrow, so it needn't be nearer the real one than the gap without."], "caution": "The crystal's structure or ground state is in some doubt; see the notes after the results.", "values": {"r²SCAN_gap_without_the_coupling_eV": 3.15, "r²SCAN_gap_with_the_coupling_eV": 2.25, "valence_top_at": "near k = (0.22, 0, 0.15)", "conduction_bottom_at": "zone-boundary point k = (0, 0, 0.5)", "valence_spin_splitting_meV": 0, "valence_spin_splitting_coefficient_α_eV_Å": 0, "conduction_spin_splitting_meV": 0, "conduction_spin_splitting_coefficient_α_eV_Å": 0}, "structure": {"cell": {"a": 7.15, "b": 12.079, "c": 6.732, "beta": 110.19}, "sites": [["Bi", "4g", 0, 0.1661, 0], ["Br", "8j", 0.2465, 0.1671, 0.7414], ["Cl", "4i", 0.2235, 0, 0.2469]], "relaxed_in": "r²SCAN+rVV10", "starting_structure": "a calculated one, made by putting other elements into a structure from the Materials Project or the Crystallography Open Database and relaxing it with the learned potential PET-OMat"}, "ground_state": {"method": "r²SCAN+rVV10", "program": "dft", "energy_above_hull_meV_per_atom": 13, "magnetic_order": "none"}, "notes_on_the_results": {"notes": ["Without the coupling, the conduction edge at the zone-boundary point k = (0, 0, 0.5) has three levels within 1.07 eV. With it, the second pair of levels there lies 1.15 eV higher than the first, and the third 1.73 eV higher. The closest fit to one threefold level has a split-off energy of 1.20 eV. That doesn't count as a value, since levels so far apart may be unrelated, and fit by chance.", "Without the coupling, the valence edge isn't a threefold level that lies clear of the other bands, so it gets no split-off energy.", "The remaining notes are on the crystal's structure and ground state.", "Learned potentials relaxed some other structures of this formula and put them higher, and DFT didn't calculate them, so one may still be lower."]}, "run_times": {"this_property": ["r²SCAN single point, 2 runs (8 atoms): 10 s (36 k-points) and 23 s (135 k-points) on 4 vCPUs (Intel Xeon).", "r²SCAN single point with band energies, 3 runs (8 atoms, 36 k-points): from 15 s (bands at 27 k-points) to 19 s (bands at 70 k-points) on 4 vCPUs (Intel Xeon), summing to 50 s.", "r²SCAN+SOC single point with band energies (8 atoms, 36 k-points, with a search for the band edges over many further k-points): 8 s on 16 vCPUs (AMD EPYC).", "Together these used 7.7 vCPU-minutes."]}}